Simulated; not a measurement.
{"formula": "CaNi4Ge6", "space_group": "I-42m", "property": "orbital make-up of the electronic states", "method": {"name": "r²SCAN, with Löwdin's projections of the states", "program": "our DFT code", "known_error": "In our tests on 61 crystals, our DFT code and VASP agreed within 0.05 eV on a centre and 1 point on a share nine times in ten, but another choice of orbitals often changes a share by 10 to 60% of itself, and typically moves a centre by 0.1 eV, or by 0.3 for an early metal's d and 0.7 for a metal's p."}, "notes": ["Our DFT code projects the states on free atoms' orbitals, made orthogonal by Löwdin's method, and our own script averages over energy, so counts and shares are approximate.", "A shell's centre is the mean energy of the middle 80% of its filled states, over all its element's atoms, and its marks are the means around their 10% and 90% points. Its count includes its share of the bonds, so a formally empty shell has one too.", "Energies are from the Fermi level, and states are counted down to −12 eV, or −17 for Ge 4s and Ge 4p. A shell may have gaps between its marks, so its centre is a mean and needn't be a level. Weight in a distant band can pull a mark far out, and the centre too.", "Densities of states are of both spins, and are converged to about 5%, except beside narrow peaks and in dips. Those at the Fermi level are averaged over about 0.1 eV, so beside a steep edge they take in its tail.", "The rest of the states lies in shells that aren't named, such as most elements' outer s, or in no orbital, as between the atoms. Most metals' empty p shells aren't projected on, so their neighbours' counts and shares take in part of that weight.", "The empty d shell of Ca is projected on for the shares, and not for the counts.", "The d shell of Ca is wide enough to take in part of the neighbours' states, so its weight at the Fermi level can be too high."], "values": {"filled_shells": {"Ni 3d": {"electrons_per_atom": 8.9, "centre_eV": -2.7, "lower_mark_eV": -4.4, "upper_mark_eV": -1.4}, "Ge 4s": {"electrons_per_atom": 1.5, "centre_eV": -9.02, "lower_mark_eV": -11.8, "upper_mark_eV": -3.6}, "Ge 4p": {"electrons_per_atom": 2.9, "centre_eV": -3.97, "lower_mark_eV": -8.5, "upper_mark_eV": -1.1}}, "states_at_the_fermi_level_per_eV_per_atom": 0.43, "mean_states_per_eV_per_atom_in_ranges_from_the_fermi_level": {"−1.5 to 0 eV": 0.37, "−0.3 to 0 eV": 0.38, "0 to 0.3 eV": 0.42, "0 to 1.5 eV": 0.42}, "shares_at_the_fermi_level_percent": {"Ni 3d": 42, "Ge 4p": 38, "Ge 4s": 12, "Ca 3d": 5, "the rest": 4}, "states_at_the_fermi_level_per_eV_per_atom_of_its_element": {"Ca 3d": 0.23, "Ni 3d": 0.5, "Ge 4s": 0.098, "Ge 4p": 0.3}}, "structure": {"cell": {"a": 6.271, "c": 8.75}, "sites": [["Ca", "2a", 0, 0, 0], ["Ni", "8i", 0.1629, 0.1629, 0.4034], ["Ge", "4c", 0, 0.5, 0], ["Ge", "8i", 0.1956, 0.1956, 0.6865]], "relaxed_in": "r²SCAN", "starting_structure": "a calculated one from the Alexandria database"}, "ground_state": {"method": "r²SCAN", "program": "our DFT code", "energy_above_hull_meV_per_atom": 95, "magnetic_order": "none"}, "notes_on_the_results": {"notes": ["Within 1.5 eV of the Fermi level the density of states, per eV and atom and averaged over about 0.1 eV, is highest (0.54) at +1.05 eV. Within 1.5 eV of the Fermi level it is lowest (0.12) at −1.45 eV."]}, "run_times": {"this_property": ["Our DFT code, r²SCAN single point with density of states, 2 runs (11 atoms, 8×8×8 k-mesh, 15×15×15 k-mesh for the density of states): 36 to 40 s each on 16 vCPUs (AMD EPYC).", "Of these, the runs added for the analysis of the shells (methods run: r²SCAN) used 11 vCPU-minutes.", "Of these, the runs added for the analysis of the Fermi level (methods run: r²SCAN) used 9.6 vCPU-minutes.", "A calculation may also rest on runs that weren't added for it."]}}